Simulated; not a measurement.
{"formula": "Rb2OsCl4F2", "space_group": "I4/mmm", "property": "magnetic ground state among collinear orders", "method": {"name": "r²SCAN+rVV10", "program": "dft", "known_error": "On insulators without a U in our tests, it told rightly whether a magnet has a net moment or is an antiferromagnet in 124 of 135, missed measured ordered moments by 0.4 μB on average, and gave an order to 9 of 22 that really have none. Its competing phases and elements may have used any of our builds. Put on one zero, their energies agreed within 0.13 meV per atom in nine of ten, but about one magnetic run in fifty ended in another state."}, "notes": ["The moments are spins alone, and a site's is that within a sphere whose radius is about 0.4 of its atom's shortest bond. That holds only a third to three quarters of a 4d or 5d ion's spin.", "The values with spin–orbit coupling rest on a further run, with no atom moved and the spins started along c. All the others leave it out.", "Without a U, the gap in r²SCAN+rVV10 of a compound with moments on an open d shell can be several times too narrow.", "With spin–orbit coupling a gap in r²SCAN+rVV10 is usually too narrow, so it needn't be nearer the real one than the gap without.", "The magnetic orders were compared without spin–orbit coupling, which is strong on Os, and can change which is lowest."], "caution": "Some of these results are doubtful; see the notes after them.", "values": {"magnetic_order": "antiferromagnetic", "kind_of_order_is_decided_in_this_method": true, "net_moment_μB_per_formula_unit": 0.0, "site_moments_μB": {"Os": [0.95, -0.95], "F": [0.13, -0.13]}, "with_spin_orbit": {"sizes_of_spin_moments_μB": {"Os": 0.92}}, "without_it_on_the_same_k_points": {"sizes_of_spin_moments_μB": {"Os": 0.95}}, "list_of_orders": [{"order": "the ground state's order (spins opposed in all of the Os–Os pairs at 6.70 Å and none at 6.95 Å)", "energy_meV_per_magnetic_atom": -3.1}, {"order": "spins opposed in half of the Os–Os pairs at 6.70 Å and all at 6.95 Å", "energy_meV_per_magnetic_atom": -1.9}, {"order": "spins opposed in half of the Os–Os pairs at 6.70 Å and half at 6.95 Å", "energy_meV_per_magnetic_atom": -1.7}, {"order": "parallel spins", "energy_meV_per_magnetic_atom": 0}]}, "structure": {"cell": {"a": 6.951, "c": 9.116}, "sites": [["Rb", "4d", 0, 0.5, 0.25], ["Os", "2a", 0, 0, 0], ["Cl", "8h", 0.2396, 0.2396, 0], ["F", "4e", 0, 0, 0.2094]], "relaxed_in": "r²SCAN+rVV10", "starting_structure": "a calculated one, made by putting other elements into a structure from the Materials Project or the Crystallography Open Database and relaxing it with the learned potential PET-OMat"}, "ground_state": {"method": "r²SCAN+rVV10", "program": "dft", "energy_above_hull_meV_per_atom": 7}, "notes_on_the_results": {"notes": ["By their coarse meshes of k-points, the list's energies can be several meV off.", "Spins are opposed in all of the Os–Os pairs at 6.70 Å and in none at 6.95 Å. The spins form alternating (001) layers, 4.6 Å apart. With its spins parallel, the net moment is 2.00 μB per formula unit, which counts the spin outside the spheres too.", "This is the lowest state found from five collinear starts. The list's distances and energies, per Os, are from rougher runs with fewer k-points, on the structure relaxed from parallel spins. With the full k-points, and relaxed only where that promised a gain, this state lies 3.1 meV per Os below parallel spins. Relaxing this order promised next to no gain, so its structure is the one to which the parallel start relaxed. The list leaves out the state without moments, which lies at +923.", "By the formula's charges, its Os has four 5d electrons, and in an octahedron spin–orbit coupling usually leaves such an ion with no moment (J = 0). So the real crystal may well have no moments on Os, and no order of them. In our tests K₂OsBr₆ and Ba₂YIrO₆ kept their moments even with the coupling, though both are really non-magnetic (Warzanowski et al., doi:10.1103/PhysRevB.108.125120, 2023; and Hammerath et al., arXiv:1707.06027, 2017)."]}}